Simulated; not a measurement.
{"formula": "Li3SbO4", "space_group": "P2/c", "property": "electric field gradients and quadrupole couplings", "method": {"name": "r²SCAN", "program": "dft", "known_error": "In our tests on 74 crystals, 83 quadrupole couplings of various elements lay typically 10% from the measured ones, and within 25% four times in five, though small ones can be far off."}, "notes": ["The gradients are for atoms at rest. Vzz is the tensor's principal value of largest size. A coupling is the size of eQVzz/h, for the isotope's tabulated quadrupole moment Q (Stone, IAEA, INDC(NDS)-0833, 2021). A site's number counts its element's sites in the structure's order.", "Spin–orbit coupling is left out, which can move the gradients at and beside Sb. In our tests it moved some heavy elements' by next to nothing, and Bi's in Bi₂Se₃ by over half.", "The remaining notes are on the crystal's structure and ground state.", "The gap in r²SCAN is typically 20 to 30% too narrow, by our tests."], "caution": "Some of these results are doubtful; see the notes after them.", "structure": {"cell": {"a": 5.113, "b": 6.079, "c": 5.113, "beta": 108.54}, "sites": [["Li", "2e", 0, 0.0709, 0.25], ["Li", "2e", 0, 0.6469, 0.25], ["Li", "2f", 0.5, 0.8891, 0.25], ["Sb", "2f", 0.5, 0.3555, 0.25], ["O", "4g", 0.255, 0.1386, 0.0227], ["O", "4g", 0.2762, 0.3977, 0.5061]], "relaxed_in": "r²SCAN", "starting_structure": "a measured one from the Crystallography Open Database"}, "values": {"sites": {"Li1": {"Vzz_1e21_V_per_m2": -0.182, "asymmetry": 0.3, "isotope": "7Li", "quadrupole_coupling_size_MHz": 0.176, "highest_NQR_line_MHz": 0.089}, "Li2": {"Vzz_1e21_V_per_m2": 0.093, "asymmetry": 0.51, "isotope": "7Li", "quadrupole_coupling_size_MHz": 0.09, "highest_NQR_line_MHz": 0.047}, "Li3": {"Vzz_1e21_V_per_m2": -0.051, "asymmetry": 0.01, "isotope": "7Li", "quadrupole_coupling_size_MHz": 0.049, "highest_NQR_line_MHz": 0.025}, "Sb": {"Vzz_1e21_V_per_m2": 6.47, "asymmetry": 0.43, "Vzz_axis": "towards a neighbouring O", "isotope": "121Sb", "quadrupole_coupling_size_MHz": 84.9, "highest_NQR_line_MHz": 24.6}, "O1": {"Vzz_1e21_V_per_m2": 9.4, "asymmetry": 0.08, "isotope": "17O", "quadrupole_coupling_size_MHz": 5.82, "highest_NQR_line_MHz": 1.74}, "O2": {"Vzz_1e21_V_per_m2": -7.33, "asymmetry": 0.91, "isotope": "17O", "quadrupole_coupling_size_MHz": 4.54, "highest_NQR_line_MHz": 1.22}}}, "ground_state": {"method": "r²SCAN", "program": "dft", "energy_above_hull_meV_per_atom": 0, "magnetic_order": "none"}, "notes_on_the_results": {"notes": ["By Löwdin's projections, Sb's p orbital along the axis of Vzz holds 0.61 electrons, and the two across it 0.62 each on average. These counts move charge from anions to cations, so they compare only between sites with like neighbours, and to about 0.03 electron. In our tests an imbalance of under 0.2 electron followed the gradient poorly.", "Where the asymmetry is near 1, Vzz's sign and axis say little."]}, "run_times": {"this_property": ["r²SCAN single point with electric field gradients (16 atoms, 280 k-points): 5 s on 16 vCPUs (AMD EPYC).", "r²SCAN single point (16 atoms, 280 k-points): 6 s on 16 vCPUs (AMD EPYC).", "Together these used 2.9 vCPU-minutes."]}}